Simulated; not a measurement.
{"formula": "ScMgPd", "space_group": "P-62m", "property": "relaxed structure and formation energy", "method": {"name": "r²SCAN", "program": "dft", "known_error": "On alloys and other crystals with few anions or none in our tests, it missed measured formation enthalpies by 0.05 eV per atom and volumes by 1.5% on average. Its competing phases and elements may have used any of our builds. Put on one zero, their energies agreed within 0.13 meV per atom in nine of ten, but about one magnetic run in fifty ended in another state."}, "notes": ["A learned potential took the relaxation's first steps, and DFT finished it. No distortion of lower symmetry was looked for, except any that an order of spins or orbitals brings, so the crystal may be unstable against one.", "The hull is built from a list of measured and predicted phases of these elements, in the same method. Most of those were relaxed by a learned potential and then loosely by DFT, which in a few left the potential's cell as it was.", "In our tests the cohesive energies of 22 transition metals missed by 0.4 eV per atom on average, and a compound carries its elements' errors in proportion.", "The states at the Fermi level are averaged over about 0.1 eV.", "A label such as Pd1 counts that element's sites, in the structure's order.", "The formation energy is relative to hcp Sc (ferromagnetic in r²SCAN, unlike the real metal; the moments lower that metal by about 40 meV per Sc atom), hcp Mg and fcc Pd (ferromagnetic in r²SCAN, unlike the real metal; the moments lower that metal by about 10 meV per Pd atom)."], "values": {"formation_energy_eV_per_atom": -0.609, "energy_above_hull_meV_per_atom": 11, "cohesive_energy_eV_per_atom": 3.89, "band_gap_eV": 0.0, "states_at_fermi_level_per_eV_per_atom": 0.83, "unenhanced_sommerfeld_coefficient_mJ_per_K2_per_mol_of_atoms": 1.97, "density_g_per_cm3": 5.07, "volume_Å3_per_atom": 19.16, "magnetic_order": "none", "dimensions_of_bonding": 3, "is_polar": false, "nearest_neighbours_Å": {"Mg–Pd": 2.65, "Sc–Pd": 2.9}, "neighbours": {"Sc": "5 Pd (4 at 2.90 and 1 at 2.95 Å) and 6 Mg (2 at 3.10 and 4 at 3.22 Å)", "Mg": "4 Pd (2 at 2.65 and 2 at 2.73 Å), 6 Sc (2 at 3.10 and 4 at 3.22 Å) and 2 Mg at 3.14 Å", "Pd1": "6 Mg at 2.65 Å and 3 Sc at 2.95 Å", "Pd2": "3 Mg at 2.73 Å and 6 Sc at 2.90 Å"}, "shortest_distances_of_other_pairs_Å": {"Sc–Sc": 3.76, "Pd–Pd": 3.85}, "lowest_mixture_of_other_formulas": [{"formula": "Sc2MgPd2", "space_group": "P4/mbm", "share_of_atoms": 0.714, "formation_energy_eV_per_atom": -0.738, "structure_is_from": "OQMD"}, {"formula": "ScMg4Pd", "space_group": "Cmmm", "share_of_atoms": 0.286, "formation_energy_eV_per_atom": -0.326, "structure_is_by_analogy": true}], "energy_above_that_mixture_meV_per_atom": 11}, "structure": {"cell": {"a": 7.189, "c": 3.854}, "sites": [["Sc", "3f", 0.41, 0, 0], ["Mg", "3g", 0.7474, 0, 0.5], ["Pd", "1a", 0, 0, 0], ["Pd", "2d", "1/3", "2/3", 0.5]], "relaxed_in": "r²SCAN", "before_relaxation": {"source": "a calculated one from the Open Quantum Materials Database", "space_group": "P-62m", "cell": {"a": 7.208, "c": 3.863}, "sites": [["Sc", "3f", 0.4088, 0, 0], ["Mg", "3g", 0.7463, 0, 0.5], ["Pd", "1a", 0, 0, 0], ["Pd", "2d", "1/3", "2/3", 0.5]]}}, "notes_on_the_results": {"notes": ["Another structure of this formula, one built by analogy with a form of ScPdZn, in space group Cmcm, lies 10 meV per atom below the crystal. That structure has a formation energy of −0.619 eV per atom and 18.9 Å³ per atom, and is listed with 6 atoms in its primitive cell. On its own mesh of k-points, that structure's gap is zero in r²SCAN.", "The relaxed crystal is itself among the listed phases, one built by analogy with a form of YMgPd.", "No lower state came from starting with parallel or opposed spins."]}, "run_times": {"relaxation_and_ground_state": ["The learned potential PET-MAD, first guess at the structure, which DFT may not use (9 atoms): 11 s on 4 vCPUs (AMD EPYC).", "r²SCAN single point, 14 runs: from 11 s (9 atoms, 250 k-points, light settings) to 65 s (18 atoms, 5×5×5 k-mesh, spin-polarised, light settings) on 4 vCPUs (Intel Xeon), summing to 6.2 min.", "r²SCAN single point, 5 runs (18 atoms, spin-polarised, light settings): from 13 s (5×5×5 k-mesh) to 51 s (180 k-points) on 16 vCPUs, summing to 2.2 min.", "r²SCAN relaxation (9 atoms, 250 k-points, 6 steps): 40 s on 4 vCPUs (Intel Xeon).", "r²SCAN single point with band energies (9 atoms, 360 k-points, bands at 128 k-points): 18 s on 16 vCPUs (Intel Xeon).", "Together these used 69 vCPU-minutes."]}}